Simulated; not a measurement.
{"formula": "KNa4GeAs3", "space_group": "Pnma", "property": "spin–orbit splittings at the band edges", "method": {"name": "r²SCAN with spin–orbit coupling", "program": "dft", "known_error": "In our tests on 11 semiconductors with no atom heavier than tellurium, r²SCAN's split-off energies were typically 5% under the measured ones (in Carrier and Wei, arXiv:cond-mat/0403409), while its gaps are usually too narrow, and its spin splittings have had only one test against measurement (Sakano et al., arXiv:1205.3005)."}, "notes": ["The bands, and so the gap, were made self-consistent with spin–orbit coupling, with no atom moved.", "The crystal has an inversion, which with time reversal keeps every level twofold, so no band's spins are split.", "Coordinates of k are in the reciprocal axes of the conventional cell."], "caution": "The crystal's structure or ground state is in some doubt; see the notes after the results.", "values": {"r²SCAN_gap_without_the_coupling_eV": 0.83, "r²SCAN_gap_with_the_coupling_eV": 0.82, "valence_top_at": "Γ", "conduction_bottom_at": "zone-boundary point k = (0, 0.5, 0)", "valence_spin_splitting_meV": 0, "valence_spin_splitting_coefficient_α_eV_Å": 0, "conduction_spin_splitting_meV": 0, "conduction_spin_splitting_coefficient_α_eV_Å": 0}, "structure": {"cell": {"a": 15.077, "b": 4.715, "c": 13.05}, "sites": [["K", "4c", 0.0164, 0.25, 0.1281], ["Na", "4c", 0.0631, 0.25, 0.4273], ["Na", "4c", 0.0796, 0.25, 0.69], ["Na", "4c", 0.2576, 0.25, 0.2641], ["Na", "4c", 0.2867, 0.25, 0.559], ["Ge", "4c", 0.2941, 0.25, 0.9152], ["As", "4c", 0.14, 0.25, 0.908], ["As", "4c", 0.3658, 0.25, 0.075], ["As", "4c", 0.3824, 0.25, 0.7674]], "relaxed_in": "r²SCAN+rVV10", "starting_structure": "a measured one from the Crystallography Open Database"}, "ground_state": {"method": "r²SCAN+rVV10", "program": "dft", "energy_above_hull_meV_per_atom": 0, "magnetic_order": "none"}, "notes_on_the_results": {"notes": ["Without the coupling, neither edge is a threefold level that lies clear of the other bands, so no split-off energy is given.", "The remaining notes are on the crystal's structure and ground state.", "At its size, the gap in r²SCAN+rVV10 is typically 20 to 40% too narrow, by our tests, and can be under half the real one."]}, "run_times": {"this_property": ["r²SCAN single point (36 atoms, 12 k-points): 26 s on 4 vCPUs (Intel Xeon).", "r²SCAN single point (36 atoms, 60 k-points): 36 s on 16 vCPUs (Intel Xeon).", "r²SCAN single point with band energies, 3 runs (36 atoms, 24 k-points): from 16 s (bands at 8 k-points) to 79 s (bands at 53 k-points) on 16 vCPUs, summing to 1.9 min.", "r²SCAN+SOC single point with band energies (36 atoms, 20 k-points, with a search for the band edges over many further k-points): 85 s on 16 vCPUs (Intel Xeon).", "Together these used 64 vCPU-minutes."]}}